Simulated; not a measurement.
{"formula": "ZrNi", "space_group": "Pnma", "property": "orbital make-up of the electronic states", "method": {"name": "r²SCAN, with Löwdin's projections of the states", "program": "our DFT code", "known_error": "In our tests on 61 crystals, our DFT code and VASP agreed within 0.05 eV on a centre and 1 point on a share nine times in ten, but another choice of orbitals often changes a share by 10 to 60% of itself, and typically moves a centre by 0.1 eV, or by 0.3 for an early metal's d and 0.7 for a metal's p."}, "notes": ["Our DFT code projects the states on free atoms' orbitals, made orthogonal by Löwdin's method, and our own script averages over energy, so counts and shares are approximate.", "A shell's centre is the mean energy of the middle 80% of its filled states, over all its element's atoms, and its marks are the means around their 10% and 90% points. Its count includes its share of the bonds, so a formally empty shell has one too.", "Energies are from the Fermi level, and states are counted down to −12 eV, or −17 for Zr 4d. A shell may have gaps between its marks, so its centre is a mean and needn't be a level. Weight in a distant band can pull a mark far out, and the centre too.", "Densities of states are of both spins, and are converged to about 5%, except beside narrow peaks and in dips. Those at the Fermi level are averaged over about 0.1 eV, so beside a steep edge they take in its tail.", "The rest of the states lies in shells that aren't named, such as most elements' outer s, or in no orbital, as between the atoms. Most metals' empty p shells aren't projected on, so their neighbours' counts and shares take in part of that weight."], "values": {"filled_shells": {"Zr 4d": {"electrons_per_atom": 3.1, "centre_eV": -2.33, "lower_mark_eV": -4.2, "upper_mark_eV": -0.4}, "Ni 3d": {"electrons_per_atom": 8.8, "centre_eV": -2.45, "lower_mark_eV": -3.5, "upper_mark_eV": -1.5}}, "states_at_the_fermi_level_per_eV_per_atom": 0.58, "mean_states_per_eV_per_atom_in_ranges_from_the_fermi_level": {"−1.5 to 0 eV": 0.69, "−0.3 to 0 eV": 0.57, "0 to 0.3 eV": 0.92, "0 to 1.5 eV": 1.04}, "shares_at_the_fermi_level_percent": {"Zr 4d": 62, "Ni 3d": 19, "the rest": 18}, "states_at_the_fermi_level_per_eV_per_atom_of_its_element": {"Zr 4d": 0.73, "Ni 3d": 0.23}}, "structure": {"cell": {"a": 6.302, "b": 4.152, "c": 5.063}, "sites": [["Zr", "4c", 0.1827, 0.25, 0.1415], ["Ni", "4c", 0.0395, 0.25, 0.6417]], "relaxed_in": "r²SCAN", "starting_structure": "a calculated one from the Alexandria database"}, "ground_state": {"method": "r²SCAN", "program": "our DFT code", "energy_above_hull_meV_per_atom": 11, "magnetic_order": "none"}, "notes_on_the_results": {"notes": ["Within 1.5 eV of the Fermi level the density of states, per eV and atom and averaged over about 0.1 eV, is highest (1.27) at +0.75 eV. Within 1.5 eV of the Fermi level it is lowest (0.48) at −0.10 eV.", "The remaining notes are on the crystal's structure and ground state.", "The crystal lies 11 meV per atom above another structure of this formula, a measured one (COD 2310219) in space group Cmcm."]}, "run_times": {"this_property": ["Our DFT code, r²SCAN single point with density of states (8 atoms, 378 k-points, 2,288-point k-mesh for the density of states): 21 s on 16 vCPUs (AMD EPYC)."]}}